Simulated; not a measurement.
{"formula": "NdB4", "space_group": "P4/mbm", "property": "relaxed structure and ground state", "method": {"name": "r²SCAN", "program": "our DFT code", "in_general": "The crystal is relaxed with density functional theory in our DFT code, a plane-wave PAW code, using r²SCAN, a meta-GGA functional, with spin. DFT starts from a learned potential's guess (PET-MAD or PET-OMat) where that lies near the starting structure, and from the starting structure too where the guess goes far. A few collinear magnetic orders are tried wherever a moment survives, and the relaxation keeps the starting symmetry unless such an order lowers it. All this is at 0 K, for perfectly ordered crystals, without zero-point energy, spin–orbit coupling, a Hubbard U or long-range dispersion forces.", "caveats": ["Holding 4f in the core leaves false steps in formation energy. Beyond La's own error against measurement, our sesquioxides in plain r²SCAN are bound too weakly by 0.4 eV for each Pr, 0.25 for Nd and 0.1 for Sm, and too strongly by up to 0.1 for Tb to Er and 0.2 for Tm.", "The steps are smaller in alloys. The energy above competing phases mostly cancels these steps. A frozen 4f shell overstates the lanthanides' contraction. In our r²SCAN tests against measured cells, insulators' volumes were typically 2% too large with Pr or Nd and 1 to 2% too small with Dy to Tm, against 0.5% too large with Y, La or Lu.", "Our PAW files hold the 4f electrons of Nd in the core, as those of a trivalent ion, so its 4f moments and levels are left out unless a method treats that shell by name."]}, "notes": ["Nd is calculated as trivalent, with its 4f electrons held in the core, so their moment and levels are left out. Its PAW file is pslibrary's, regenerated by Quantum ESPRESSO 7.5's atomic code with an added f projector that was set by agreement with VASP.", "Holding 4f in the core leaves false steps in formation energy. Beyond La's own error against measurement, our sesquioxides in plain r²SCAN are bound too weakly by 0.4 eV for each Pr, 0.25 for Nd and 0.1 for Sm, and too strongly by up to 0.1 for Tb to Er and 0.2 for Tm. Gd's and Lu's, with 4f in the valence, are 0.15 and 0.2 too weak on that scale. The steps are smaller in alloys. The energy above competing phases mostly cancels these steps. A frozen 4f shell overstates the lanthanides' contraction. In our r²SCAN tests against measured cells, insulators' volumes were typically 2% too large with Pr or Nd and 1 to 2% too small with Dy to Tm, against 0.5% too large with Y, La or Lu."], "values": {"volume_Å3_per_atom": 10.8, "density_g_per_cm3": 5.77, "formation_energy_eV_per_atom": -0.63, "band_gap_eV": 0.0, "magnetic_order_without_4f_moments": "none"}, "structure": {"cell": {"a": 7.239, "c": 4.12}, "sites": [["Nd", "4g", 0.1824, 0.6824, 0], ["B", "4e", 0, 0, 0.2051], ["B", "4h", 0.4117, 0.9117, 0.5], ["B", "8j", 0.0388, 0.1737, 0.5]], "relaxed_in": "r²SCAN", "starting_structure": "a measured one from the Crystallography Open Database", "before_relaxation": {"space_group": "P4/mbm", "cell": {"a": 7.178, "c": 4.1}, "sites": [["Nd", "4g", 0.1831, 0.6831, 0], ["B", "4e", 0, 0, 0.2053], ["B", "4h", 0.4114, 0.9114, 0.5], ["B", "8j", 0.0392, 0.1749, 0.5]]}}, "measured": ["Measured at an unlisted temperature: a = 7.178 Å and c = 4.100 Å (Journal of Alloys and Compounds 316, 4, 2001; COD 1511491). The relaxed volume is 2.2% larger. In the measured cell, the relaxed fractional coordinates put every atom within 0.01 Å of its measured place."], "notes_on_the_results": {"notes": ["Relaxed NdB₄: space group P4/mbm, 20 atoms in the primitive cell, 10.80 Å³ per atom, 5.77 g/cm³", "Neighbours: Nd has 18 B at 2.78 to 3.12 Å and 5 Nd (1 at 3.74 and 4 at 3.75 Å). B1 has 5 B (1 at 1.69 and 4 at 1.77 Å) and 4 Nd at 2.78 Å. B2 has 3 B (2 at 1.76 and 1 at 1.81 Å) and 6 Nd (4 at 2.92 and 2 at 3.12 Å). B3 has 5 B (1 at 1.76, 2 at 1.77 and 2 at 1.82 Å) and 4 Nd (2 at 2.81 and 2 at 2.88 Å).", "Formation energy: −0.630 eV per atom, from double hcp Nd (space group P6_3/mmc) and α-rhombohedral B (space group R-3m).", "Magnetism: no moments survive from a start with parallel spins. Nd's 4f moment is left out, since its 4f electrons are held in the core.", "Band gap (r²SCAN): none, so it is a metal. Its electrons could fill whole bands, but these overlap the next by at least 0.74 eV. The density of states at the Fermi level, averaged over about 0.1 eV, is 0.09 per eV per atom."]}, "run_times": {"this_calculation": ["The learned potential PET-OMat, first guess at the structure, which DFT may not use (20 atoms): 8 s on 4 vCPUs (AMD EPYC).", "Our DFT code, r²SCAN single point, 3 runs (20 atoms): from 8 s (160 k-points, light settings) to 12 s (160 k-points, spin-polarised, light settings) on 4 vCPUs (AMD EPYC), summing to 32 s.", "Our DFT code, r²SCAN single point (20 atoms, 400 k-points): 9 s on 16 vCPUs (AMD EPYC).", "Our DFT code, r²SCAN relaxation (20 atoms, 180 k-points, 6 steps): 8 s on 16 vCPUs (AMD EPYC).", "Our DFT code, r²SCAN single point with band energies (20 atoms, 192 k-points, bands at 128 k-points): 7 s on 16 vCPUs (AMD EPYC).", "Together these used 9.1 vCPU-minutes."]}}